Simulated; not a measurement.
{"formula": "Y3CuGeS7", "space_group": "P6_3", "property": "relaxed structure and formation energy", "method": {"name": "r²SCAN", "program": "dft", "known_error": "On compounds other than oxides and halides in our tests, it missed measured formation enthalpies by 0.06 eV per atom and volumes by 1.6% on average. Its competing phases and elements may have used any of our builds. Put on one zero, their energies agreed within 0.13 meV per atom in nine of ten, but about one magnetic run in fifty ended in another state."}, "notes": ["A learned potential took the relaxation's first steps, and DFT finished it. No distortion of lower symmetry was looked for, except any that an order of spins or orbitals brings, so the crystal may be unstable against one.", "The hull is built from a list of measured and predicted phases of these elements, in the same method. Most of those were relaxed by a learned potential and then loosely by DFT, which in a few left the potential's cell as it was.", "In our tests the cohesive energies of 22 transition metals missed by 0.4 eV per atom on average, and a compound carries its elements' errors in proportion.", "A label such as S1 counts that element's sites, in the structure's order.", "Our list of phases has no other structure of this formula, so none was compared.", "r²SCAN puts Cu's and Ag's filled d levels too high, so such a compound's gap is typically 0.6 to 1.1 eV too narrow, and can close."], "values": {"formation_energy_eV_per_atom": -1.676, "energy_above_hull_meV_per_atom": 0, "cohesive_energy_eV_per_atom": 5.08, "band_gap_eV": 2.13, "gap_is_direct": true, "least_direct_gap_eV": 2.13, "density_g_per_cm3": 4.24, "volume_Å3_per_atom": 20.47, "magnetic_order": "none", "dimensions_of_bonding": 3, "is_polar": true, "nearest_neighbours_Å": {"Ge–S": 2.19, "Cu–S": 2.22, "Y–S": 2.74}, "neighbours": {"Y": "8 S at 2.74 to 3.31 Å and 1 Cu at 3.11 Å", "Cu": "3 S at 2.22 Å, 2 Cu at 2.93 Å and 3 Y at 3.11 Å [CuS₃ trigonal plane]", "Ge": "4 S (1 at 2.19 and 3 at 2.22 Å) [GeS₄ tetrahedron, angles 104 to 115°]", "S1": "1 Ge at 2.19 Å and 3 Y at 2.93 Å", "S2": "1 Ge at 2.22 Å and 3 Y (1 at 2.80, 1 at 2.89 and 1 at 3.03 Å)", "S3": "1 Cu at 2.22 Å and 4 Y (1 at 2.74, 2 at 2.80 and 1 at 3.31 Å)"}, "shortest_distances_of_other_pairs_Å": {"Y–Ge": 3.62}, "lowest_mixture_of_other_formulas": [{"formula": "Y2S3", "space_group": "Ia-3", "share_of_atoms": 0.625, "formation_energy_eV_per_atom": -2.408, "structure_is_by_analogy": true}, {"formula": "Cu5Ge2S7", "space_group": "C2", "share_of_atoms": 0.233, "formation_energy_eV_per_atom": -0.427, "structure_is_by_analogy": true}, {"formula": "GeS2", "space_group": "P2_1/c", "share_of_atoms": 0.138, "formation_energy_eV_per_atom": -0.402, "structure_is_from": "the Materials Project"}, {"formula": "Ge", "share_of_atoms": 0.004}], "energy_above_that_mixture_meV_per_atom": -16}, "measured": ["Measured: band gap 2.12 eV (hexagonal, approximate value).", "Measured: band gap 2.12 eV (hexagonal, approximate).", "Measured: density 4.314 g/cm³ (hexagonal, calculated from X-ray cell).", "Measured: density 4.314 g/cm³ (hexagonal, calculated from lattice parameters, X-ray diffraction)."], "structure": {"cell": {"a": 9.844, "c": 5.855}, "sites": [["Y", "6c", 0.1359, 0.3582, 0], ["Cu", "2a", 0, 0, 0.0673], ["Ge", "2b", "1/3", "2/3", 0.4185], ["S", "2b", "1/3", "2/3", 0.7929], ["S", "6c", 0.0987, 0.577, 0.2593], ["S", "6c", 0.1013, 0.2581, 0.5462]], "relaxed_in": "r²SCAN", "before_relaxation": {"source": "a calculated one from the Materials Project", "space_group": "P6_3", "cell": {"a": 9.892, "c": 5.825}, "sites": [["Y", "6c", 0.1338, 0.3575, 0], ["Cu", "2a", 0, 0, 0.0583], ["Ge", "2b", "1/3", "2/3", 0.4188], ["S", "2b", "1/3", "2/3", 0.7977], ["S", "6c", 0.0979, 0.5778, 0.2574], ["S", "6c", 0.0996, 0.2592, 0.536]]}}, "notes_on_the_results": {"notes": ["Through its 8 S, Y shares faces with 2 Y, edges with 4 Y, 1 Cu and 1 Ge, and corners with 6 Y, 2 Cu and 2 Ge. Through its 3 S, Cu shares edges with 3 Y, and corners with 6 Y. Through its 4 S, Ge shares edges with 3 Y, and corners with 6 Y.", "The formation energy is relative to hcp Y (ferromagnetic in r²SCAN, unlike the real metal; the moments lower that metal by about 40 meV per Y atom), fcc Cu, diamond Ge and orthorhombic S₈.", "The Y₂S₃ in the mixture lies 9 meV per atom below a measured form, which is in space group P2_1/m (COD 4030479).", "The relaxed crystal is itself among the listed phases, one from the Materials Project, and the Materials Project or the COD lists a sample in its space group.", "No moments survive from a start with parallel spins.", "The band gap is direct, at a point near k = (0, 0, 0.33). Here k is in the reciprocal axes of the conventional cell."]}, "run_times": {"relaxation_and_ground_state": ["The learned potential PET-MAD, first guess at the structure, which DFT may not use (24 atoms): 15 s on 4 vCPUs (AMD EPYC).", "r²SCAN single point (24 atoms, 36 k-points, spin-polarised): 68 s on 4 vCPUs (Intel Xeon).", "r²SCAN single point (24 atoms, 112 k-points): 12 s on 16 vCPUs (AMD EPYC).", "r²SCAN relaxation (24 atoms, 36 k-points, 6 steps): 15 s on 16 vCPUs (AMD EPYC).", "r²SCAN single point with band energies, 2 runs (24 atoms, 36 k-points): 13 s (bands at 13 k-points) and 20 s (bands at 53 k-points) on 16 vCPUs (AMD EPYC).", "r²SCAN single point with band energies (24 atoms, 36 k-points, bands at 6 k-points): 27 s on 4 vCPUs (AMD EPYC).", "Together these used 23 vCPU-minutes."]}}